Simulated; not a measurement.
{"material": "amorphous As₂₅Se₅₄Te₂₁", "nominal_atomic_percent": {"As": 25.0, "Se": 54.0, "Te": 21.0}, "how_its_cells_were_made": "A learned potential (a NEP) cooled 6 melts of about 100 atoms (starting temperature 1200 K) at 0.7 K/ps, under 0.3 GPa, and another, PET-MAD, annealed them. VASP, in r²SCAN+rVV10 without spin, then relaxed each glass's atoms and volume at 0 K. The melts were cooled under a load, which was chosen to bring six trial glasses near their measured densities. So fast a quench leaves more disorder than a real glass has, and the composition may really crystallise or unmix.", "cell": "Number 4 of 6. One cell's values scatter about the glass's.", "atoms_in_the_cell": {"As": 26, "Se": 56, "Te": 22}, "structure": {"method": "A learned potential's quench, last relaxed in r²SCAN+rVV10 by our DFT code.", "cubic_cell_side_angstrom": 14.73, "positions_angstrom": {"As": [[0.22, 3.03, 10.49], [1.94, 7.93, 11.87], [12.13, 13.99, 2.5], [3.57, 10.45, 4.1], [0.05, 6.53, 9.11], [11.74, 5.71, 0.64], [8.71, 5.9, 13.5], [4.38, 8.26, 14.53], [10.74, 2.66, 1.95], [8.83, 10.47, 10.94], [10.65, 0.29, 14.12], [1.75, 7.59, 5.47], [0.96, 4.08, 5.48], [9.05, 3.51, 4.94], [4.52, 13.76, 2.73], [0.11, 12.81, 13.14], [5.65, 5.2, 8.22], [7.28, 3.89, 11.04], [10.27, 7.56, 8.87], [5.45, 6.97, 11.35], [7.81, 12.08, 4.9], [4.87, 2.56, 3.97], [13.85, 11.42, 8.32], [11.35, 12.68, 11.89], [1.88, 12.94, 10.28], [11.68, 9.65, 6.7]], "Se": [[9.01, 9.42, 8.13], [1.79, 7.9, 3.08], [2.02, 11.55, 12.28], [13.54, 11.84, 11.35], [11.22, 6.99, 2.66], [7.75, 1.56, 11.65], [2.97, 5.47, 5.54], [1.33, 1.24, 13.47], [13.17, 3.53, 12.07], [3.47, 9.25, 6.17], [10.32, 12.17, 9.8], [4.88, 0.88, 14.09], [13.53, 0.73, 3.84], [13.99, 0.96, 9.71], [10.25, 2.68, 14.24], [2.03, 5.97, 10.45], [9.4, 4.92, 11.41], [14.17, 9.86, 6.49], [1.47, 11.21, 8.66], [5.75, 9.63, 3.3], [10.77, 7.12, 13.67], [10.0, 0.43, 2.62], [8.92, 10.1, 1.77], [13.6, 13.42, 6.95], [4.42, 12.58, 4.92], [6.5, 7.23, 9.21], [8.95, 0.1, 6.64], [14.24, 4.25, 8.52], [10.95, 9.95, 4.44], [10.31, 12.14, 4.97], [2.65, 4.17, 1.58], [11.43, 3.86, 4.96], [11.69, 7.27, 6.89], [12.84, 0.25, 0.38], [4.06, 8.96, 11.3], [4.32, 1.68, 10.75], [2.55, 6.79, 13.93], [8.8, 5.78, 5.72], [11.88, 8.88, 10.16], [8.2, 11.75, 13.0], [6.19, 0.67, 3.18], [8.66, 3.75, 2.5], [2.78, 1.5, 4.48], [14.26, 11.3, 0.18], [7.48, 13.05, 7.12], [4.07, 12.74, 9.22], [14.08, 5.82, 4.97], [0.02, 4.23, 3.29], [10.97, 2.58, 8.7], [5.81, 2.62, 6.19], [13.97, 6.38, 0.16], [3.18, 10.08, 0.83], [6.15, 12.61, 1.38], [7.53, 3.7, 8.65], [6.72, 10.89, 9.93], [11.53, 0.36, 11.85]], "Te": [[5.94, 13.15, 10.9], [9.65, 0.59, 9.08], [14.28, 9.12, 3.03], [14.72, 11.56, 4.22], [12.21, 1.59, 5.86], [6.28, 5.99, 5.74], [7.39, 8.1, 12.78], [5.15, 4.35, 0.71], [0.79, 12.86, 1.77], [4.38, 11.99, 14.36], [0.0, 3.97, 14.09], [7.29, 1.84, 14.15], [13.02, 6.8, 11.06], [7.16, 9.6, 5.45], [4.73, 0.66, 7.4], [3.31, 2.64, 12.98], [8.82, 7.52, 2.05], [0.82, 0.24, 7.78], [2.94, 2.36, 8.69], [10.16, 11.09, 14.52], [2.04, 1.75, 1.96], [5.18, 6.82, 1.95]]}}, "density": {"method": "The volume that VASP's r²SCAN+rVV10 gave after the learned potential's quench.", "known_error": "It was about 4% under the measured density in 32 chalcogenide glasses and films.", "g_per_cm3": 4.77}, "thermal_conductivity": {"method": "Calculated by the harmonic theory of Allen and Feldman, in r²SCAN+rVV10 without spin, by our plane-wave PAW DFT code. That relaxed the cell's atoms again at its volume, to 0.003 eV/Å, and found its force constants by perturbation theory, at 300 eV and Γ. They were interpolated to 4×4×4 wavevectors. The long-ranged forces of the Born charges are left out in this cell, where the filled and empty levels at that k-point, which may be a defect's, lie within 0.5 eV, and the levels there are smeared by 0.05 eV. A mode's diffusivity sums its couplings to the others by the heat flux, and we gave that sum's delta function a Gaussian's standard deviation of 0.32 meV, which is four spacings of the lower half of the modes. The modes have Bose–Einstein statistics, and the structure is frozen at every temperature. Anharmonicity, the long free paths of sound waves, any electrons' heat and a film's interfaces are left out.", "known_error": "It usually reads low, and it failed its check on changes. For about 35 chalcogenide glasses and films at room temperature, it gave a median of about 0.75 of the measured value, and 0.6 to 1.15 for eight in ten. Most bulk selenides read about 0.7, as did Ge₂Sb₂Te₅, the best-measured film, while one laboratory's films and two Te-rich glasses mostly read high. It followed the changes among bulk Ge–Ga–Se glasses, but among like tellurides it did worse than assuming none. Other temperatures are unchecked, and many such glasses soften or crystallise below 600 K.", "at_300_k_w_per_m_k": 0.143, "along_x_y_and_z_at_300_k_w_per_m_k": [0.147, 0.132, 0.149], "by_temperature_w_per_m_k": {"100 K": 0.133, "150 K": 0.138, "200 K": 0.141, "250 K": 0.142, "300 K": 0.143, "400 K": 0.143, "500 K": 0.144, "600 K": 0.144}}, "run_times": ["r²SCAN+rVV10 relaxation, perturbation theory and Allen–Feldman sums in our DFT code (104 atoms): 3,306 s on 16 vCPUs (AMD EPYC)."]}